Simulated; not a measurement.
{"formula": "Cu3Au", "space_group": "Pm-3m", "property": "relaxed structure and ground state", "method": {"name": "r²SCAN", "program": "dft", "spin_orbit_shift_from": {"band gap": "r²SCAN+SOC", "formation energy": "r²SCAN+SOC"}, "in_general": "The crystal is relaxed with density functional theory in a plane-wave PAW code, using r²SCAN, a meta-GGA functional, with spin. DFT starts from a learned potential's guess (PET-MAD or PET-OMat) where that lies near the starting structure, and from the starting structure too where the guess goes far. A few collinear magnetic orders are tried wherever a moment survives, and the relaxation keeps the starting symmetry unless such an order lowers it. All this is at 0 K, for perfectly ordered crystals, without zero-point energy, spin–orbit coupling, a Hubbard U or long-range dispersion forces.", "caveats": ["It also exists as a random alloy. This is the ordered form, which has the same cubic axes."]}, "values": {"volume_Å3_per_atom": 13.02, "density_g_per_cm3": 12.36, "formation_energy_eV_per_atom": -0.041, "cohesive_energy_eV_per_atom": 3.82, "band_gap_eV": 0.0, "formation_energy_with_spin_orbit_eV_per_atom": -0.054, "band_gap_with_spin_orbit_eV": 0.0, "magnetic_order": "none"}, "structure": {"cell": {"a": 3.734}, "sites": [["Cu", "3c", 0, 0.5, 0.5], ["Au", "1a", 0, 0, 0]], "relaxed_in": "r²SCAN", "starting_structure": "a measured one from the Crystallography Open Database", "before_relaxation": {"space_group": "Pm-3m", "cell": {"a": 3.74}, "sites": [["Cu", "3c", 0, 0.5, 0.5], ["Au", "1a", 0, 0, 0]]}}, "measured": ["Measured at an unlisted temperature: a = 3.740 Å (Crystal Structures, page 89, 1973; COD 9013496). The relaxed volume is 0.5% smaller."], "notes_on_the_results": {"notes": ["Relaxed Cu₃Au: space group Pm-3m, 4 atoms in the primitive cell, 13.02 Å³ per atom, 12.36 g/cm³", "Neighbours: Cu has 8 Cu at 2.64 Å and 4 Au at 2.64 Å [cuboctahedron]. Au has 12 Cu at 2.64 Å [cuboctahedron]. The shortest Au–Au distance is 3.73 Å.", "Formation energy: −0.041 eV per atom, from fcc Cu (space group Fm-3m) and fcc Au (space group Fm-3m).", "Magnetism: no moments. No lower state came from starting with parallel spins.", "Band gap (r²SCAN): none, so it is a metal. The density of states at the Fermi level, averaged over about 0.1 eV, is 0.26 per eV per atom.", "In r²SCAN it is a metal with spin–orbit coupling and without it. The coupling hardly changes the density of states at the Fermi level.", "In r²SCAN the coupling lowers the formation energy by 0.013 eV per atom, to −0.054."]}, "run_times": {"this_calculation": ["r²SCAN single point, 4 runs (4 atoms): from 4 s (686 k-points, light settings) to 6 s (686 k-points, spin-polarised, light settings) on 4 vCPUs (AMD EPYC), summing to 20 s.", "r²SCAN relaxation, 2 runs (4 atoms): 6 s (686 k-points, 5 steps) and 12 s (4,394 k-points, 4 steps) on 4 vCPUs (AMD EPYC).", "r²SCAN single point with band energies (4 atoms, 864 k-points, bands at 146 k-points): 6 s on 4 vCPUs (AMD EPYC).", "r²SCAN single point with density of states (4 atoms, 2,916 k-points): 7 s on 4 vCPUs (AMD EPYC).", "r²SCAN+SOC single point with density of states (4 atoms, 2,916 k-points): 22 s on 16 vCPUs (Intel Xeon).", "Together these used 9.3 vCPU-minutes."]}}